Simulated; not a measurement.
{"formula": "Sr2Rh2Sn", "space_group": "Fdd2", "property": "electric field gradients and quadrupole couplings", "method": {"name": "r²SCAN", "program": "dft", "known_error": "In our tests on 74 crystals, 83 quadrupole couplings of various elements lay typically 10% from the measured ones, and within 25% four times in five, though small ones can be far off."}, "notes": ["The gradients are for atoms at rest. Vzz is the tensor's principal value of largest size. A coupling is the size of eQVzz/h, for the isotope's tabulated quadrupole moment Q (Stone, IAEA, INDC(NDS)-0833, 2021).", "Spin–orbit coupling is left out, which can move the gradients at and beside Sn. In our tests it moved some heavy elements' by next to nothing, and Bi's in Bi₂Se₃ by over half."], "caution": "Some of these results are doubtful; see the notes after them.", "values": {"sites": {"Sr": {"Vzz_1e21_V_per_m2": -7.03, "asymmetry": 0.74, "Vzz_axis": "towards a neighbouring Sn", "isotope": "87Sr", "quadrupole_coupling_size_MHz": 51.9, "highest_NQR_line_MHz": 8.25}, "Rh": {"Vzz_1e21_V_per_m2": -9.0, "asymmetry": 0.24}, "Sn": {"Vzz_1e21_V_per_m2": -14.9, "asymmetry": 0.02}}}, "structure": {"cell": {"a": 10.614, "b": 15.848, "c": 5.955}, "sites": [["Sr", "16b", 0.0781, 0.201, 0], ["Rh", "16b", 0.0855, 0.1284, 0.4981], ["Sn", "8a", 0, 0, 0.2676]], "relaxed_in": "r²SCAN", "starting_structure": "a calculated one, made by putting other elements into a structure from the Materials Project or the Crystallography Open Database and relaxing it with the learned potential PET-OMat"}, "ground_state": {"method": "r²SCAN", "program": "dft", "energy_above_hull_meV_per_atom": 39, "magnetic_order": "none"}, "notes_on_the_results": {"notes": ["At Rh and Sn, a coarser mesh of k-points may change the gradient by up to a quarter, or by 0.04 × 10²¹ V/m² where it is small.", "The remaining notes are on the crystal's structure and ground state.", "The crystal lies 39 meV per atom above another structure of this formula, one from OQMD in space group C2/c."]}, "run_times": {"this_property": ["r²SCAN single point with electric field gradients, 2 runs (10 atoms): 16 s (768 k-points) and 28 s (1,620 k-points) on 16 vCPUs (AMD EPYC)."]}}